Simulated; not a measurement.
{"formula": "Na3HO", "space_group": "P2_1/m", "property": "spin–orbit splittings at the band edges", "method": {"name": "r²SCAN with spin–orbit coupling", "program": "dft", "known_error": "In our tests on 11 semiconductors with no atom heavier than tellurium, r²SCAN's split-off energies were typically 5% under the measured ones (in Carrier and Wei, arXiv:cond-mat/0403409), while its gaps are usually too narrow, and its spin splittings have had only one test against measurement (Sakano et al., arXiv:1205.3005)."}, "notes": ["The bands, and so the gap, were made self-consistent with spin–orbit coupling, with no atom moved.", "The crystal has an inversion, which with time reversal keeps every level twofold, so no band's spins are split.", "Coordinates of k are in the reciprocal axes of the conventional cell.", "The remaining notes are on the crystal's structure and ground state.", "The gap in r²SCAN is typically 20 to 30% too narrow, by our tests."], "values": {"r²SCAN_gap_without_the_coupling_eV": 2.67, "r²SCAN_gap_with_the_coupling_eV": 2.67, "valence_top_at": "Γ", "conduction_bottom_at": "near k = (0.3, 0, −0.4)", "valence_spin_splitting_meV": 0, "valence_spin_splitting_coefficient_α_eV_Å": 0, "conduction_spin_splitting_meV": 0, "conduction_spin_splitting_coefficient_α_eV_Å": 0}, "structure": {"cell": {"a": 6.352, "b": 3.361, "c": 6.674, "beta": 94.36}, "sites": [["Na", "2e", 0.0126, 0.25, 0.1659], ["Na", "2e", 0.6215, 0.25, 0.8978], ["Na", "2e", 0.6787, 0.25, 0.3716], ["O", "2e", 0.2386, 0.25, 0.8806], ["H", "2e", 0.3104, 0.25, 0.3681]], "relaxed_in": "r²SCAN", "starting_structure": "a calculated one from the Alexandria database"}, "ground_state": {"method": "r²SCAN", "program": "dft", "energy_above_hull_meV_per_atom": 69, "magnetic_order": "none"}, "notes_on_the_results": {"notes": ["Without the coupling, neither edge is a threefold level that lies clear of the other bands, so no split-off energy is given."]}, "run_times": {"this_property": ["r²SCAN+SOC single point with band energies (10 atoms, 72 k-points, with a search for the band edges over many further k-points): 7 s on 16 vCPUs (Intel Xeon)."]}}